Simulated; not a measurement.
{"formula": "C18H17ClN2O2", "space_group": "P-1", "property": "Bader charges", "method": {"name": "r²SCAN+rVV10, with Bader's analysis of the density", "program": "our DFT code", "known_error": "In our tests on over 100 crystals, our DFT code's and VASP's mean charges of an element differed by 0.01 e in the median, and by about 0.3 e at most, in perchlorates, where our DFT code's match a calculation with all the electrons."}, "notes": ["Sites are numbered by element in the order of the structure's list, and are given only where an element's atoms differ by 0.05 e or more.", "A Bader charge is not an oxidation state: in a salt it's usually smaller, and in an alloy it also counts how the atoms share the space.", "Our own script averages the atoms' charges, and gives any maximum of the density on a bond between two like atoms of a non-metal or metalloid to those atoms."], "caution": "The crystal's structure or ground state is in some doubt; see the notes after the results.", "structure": {"cell": {"a": 7.471, "b": 9.795, "c": 11.085, "alpha": 109.17, "beta": 99.77, "gamma": 96.19}, "sites": [["C", "2i", 0.0859, 0.3281, 0.4813], ["C", "2i", 0.0978, 0.3482, 0.2654], ["C", "2i", 0.1201, 1.0241, 0.374], ["C", "2i", 0.1203, 0.116, 0.2986], ["C", "2i", 0.1393, 0.8791, 0.3213], ["C", "2i", 0.1337, 0.0511, 0.1664], ["C", "2i", 0.1591, 0.8168, 0.1922], ["C", "2i", 0.1531, 0.9066, 0.1161], ["C", "2i", 0.1876, 0.6673, 0.1427], ["C", "2i", 0.2841, 0.3924, 0.891], ["C", "2i", 0.3115, 0.2451, 0.8857], ["C", "2i", 0.3588, 0.9323, 0.8484], ["C", "2i", 0.3483, 0.1505, 0.778], ["C", "2i", 0.377, 0.7866, 0.8207], ["C", "2i", 0.3719, 0.9998, 0.7559], ["C", "2i", 0.4083, 0.7039, 0.6996], ["C", "2i", 0.4052, 0.9173, 0.6349], ["C", "2i", 0.4221, 0.7716, 0.6087], ["H", "2i", -0.0221, 0.3051, 0.1836], ["H", "2i", 0.0598, 0.6876, 0.5132], ["H", "2i", 0.139, 0.4453, 0.5151], ["H", "2i", 0.1053, 0.067, 0.4743], ["H", "2i", 0.084, 0.4585, 0.3235], ["H", "2i", 0.1395, 0.8116, 0.3817], ["H", "2i", 0.1296, 0.1158, 0.1038], ["H", "2i", 0.1641, 0.2856, 0.5487], ["H", "2i", 0.1844, 0.6032, 0.2065], ["H", "2i", 0.1643, 0.86, 0.0151], ["H", "2i", 0.2223, 0.3554, 0.2265], ["H", "2i", 0.2982, 0.2173, 0.971], ["H", "2i", 0.3335, 0.9949, 0.9426], ["H", "2i", 0.3628, 0.7328, 0.8909], ["H", "2i", 0.3607, 0.1898, 0.6981], ["H", "2i", 0.4191, 0.5894, 0.6774], ["H", "2i", 0.415, 0.9671, 0.5618], ["O", "2i", 0.2492, 0.4651, 1.0103], ["O", "2i", 0.2889, 0.4434, 0.8055], ["N", "2i", 0.1094, 0.2606, 0.3489], ["N", "2i", 0.2206, 0.6107, 0.0281], ["Cl", "2i", 0.4561, 0.6707, 0.4551]], "relaxed_in": "r²SCAN+rVV10", "starting_structure": "a measured one from the Crystallography Open Database"}, "values": {"mean_charges_e": {"C": 0.18, "H": 0.06, "O": -1.02, "N": -0.96, "Cl": -0.26}, "charges_of_unlike_sites_e": {"C1": 0.36, "C2": 0.35, "C3": -0.04, "C4": 0.49, "C5": -0.04, "C6": -0.03, "C7": 0.01, "C8": -0.03, "C9": 0.66, "C10": 1.58, "C11": -0.01, "C12": -0.04, "C13": -0.02, "C14": -0.04, "C15": 0.02, "C16": 0.0, "C17": 0.01, "C18": 0.02, "H1": 0.05, "H2": 0.01, "H3": 0.04, "H4": 0.04, "H5": 0.04, "H6": 0.04, "H7": 0.04, "H8": 0.06, "H9": 0.08, "H10": 0.06, "H11": 0.03, "H12": 0.06, "H13": 0.05, "H14": 0.12, "H15": 0.07, "H16": 0.1, "H17": 0.07, "O1": -0.81, "O2": -1.23, "N1": -1.27, "N2": -0.65}, "mean_basin_volumes_Å3": {"C": 9.9, "H": 6.1, "O": 16.8, "N": 12.8, "Cl": 28.6}}, "ground_state": {"method": "r²SCAN+rVV10", "program": "our DFT code", "energy_above_hull_meV_per_atom": 272, "magnetic_order": "none"}, "notes_on_the_results": {"notes": ["The remaining notes are on the crystal's structure and ground state.", "Its volume ends 8% smaller and its cell's a ends 8% shorter than in the measured structure from which it began. The calculation leaves out thermal and zero-point expansion.", "In our tests on crystals of molecules, so narrow a gap in r²SCAN+rVV10 was typically 25 to 40% narrower than HSE06's, which may itself be too narrow."]}, "run_times": {"this_property": ["Our DFT code, r²SCAN+rVV10 single point with Bader charges (80 atoms, 60 k-points): 85 s on 16 vCPUs (Intel Xeon)."]}}